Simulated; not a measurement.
{"series": "Core levels after a step on amorphous Ta₂O₅ with 4.7 OH per nm²: AlL₃ binds at O–H and loses L as HL", "what_changes": "the ligand L", "about": "These values are gathered from the members' own records, and the series may have further members that aren't given here. A pair of members is compared in the methods that have both. The methods disagree on it if two put it in opposite orders, each by more than any stated margin, and it's otherwise too close to tell if one is within that margin. Signs are counted likewise. A percentage is null where the mean size is within the margin. Agreement between methods doesn't show that they're right.", "quantities": [{"quantity": "Al 2p3/2 binding energy from the clean face's vacuum level, in eV", "methods_and_checks": ["Plane-wave PAW DFT in VASP 6.6.1, as the difference of total energies with and without a core hole, corrected on a surface for the hole's periodic images. Each functional takes the same structure, which r²SCAN+rVV10 in our DFT code relaxed, mostly from a learned potential's proposal. Each element's binding energies are tied to one measured line, so the functionals' agreement on their size shows little, and it's their changes between members that test them. The runs have a frozen core, and on our test molecules r²SCAN's 2p shifts of Al, Si, P and S were on average 6 to 7% larger than all-electron PySCF's, by up to 0.6 eV, and some metals' were off by as large a share or more. A small shift whose initial- and final-state parts nearly cancel can be off by a larger one. A member with unlike atoms of an element gives the sort that its note names. Unless the quantity names an element, that atom can be of another element from one member to the next, as the one that binds comes first. Outside metals each face has its own zero, its vacuum level, so a change of binding energy between faces includes that of their potentials, and spectra wouldn't show it as it stands. Members can differ in their site and coverage, and their own records have the known errors."], "members": [{"member": "Cl (monomer)", "note": "2p3/2 of Al in AlCl2, bonded to 2 Cl, and to 3 O of the surface; its own record has a doubt; its sort is unchecked against measurements", "r²SCAN": 79.21, "HSE06": 79.2, "PBEsol": 78.93}, {"member": "Et (monomer)", "note": "2p3/2 of Al in C4H10Al, bonded to 2 C, and to 2 O of the surface; its sort is unchecked against measurements", "r²SCAN": 77.03, "HSE06": 76.99, "PBEsol": 76.93}, {"member": "Me (monomer)", "note": "2p3/2 of Al in C2H6Al, bonded to 2 C, and to 2 O of the surface; its sort is unchecked against measurements", "r²SCAN": 77.18, "HSE06": 77.15, "PBEsol": 77.08}], "agreement": {"margin": 0.1, "all methods": {"on_each_member's_sign": {"agree": 3, "disagree": 0}, "on_each_pair's_order": {"agree": 3, "disagree": 0}}, "HSE06 against r²SCAN": {"on_each_member's_sign": {"agree": 3, "disagree": 0}, "on_each_pair's_order": {"agree": 3, "disagree": 0}, "mean_difference": -0.0267, "mean_absolute_difference_as_percent_of_the_mean_size": 0.0, "mean_absolute_difference_in_changes_between_members_as_percent_of_their_mean_size": 1.4}, "PBEsol against r²SCAN": {"on_each_member's_sign": {"agree": 3, "disagree": 0}, "on_each_pair's_order": {"agree": 3, "disagree": 0}, "mean_difference": -0.16, "mean_absolute_difference_as_percent_of_the_mean_size": 0.2, "mean_absolute_difference_in_changes_between_members_as_percent_of_their_mean_size": 8.3}}}, {"quantity": "shift from the substrate's own line, of a surface atom that the species has changed, in eV", "methods_and_checks": ["Plane-wave PAW DFT in VASP 6.6.1, as the difference of total energies with and without a core hole, corrected on a surface for the hole's periodic images. Each functional takes the same structure, which r²SCAN+rVV10 in our DFT code relaxed, mostly from a learned potential's proposal. Each element's binding energies are tied to one measured line, so the functionals' agreement on their size shows little, and it's their changes between members that test them. The runs have a frozen core, and on our test molecules r²SCAN's 2p shifts of Al, Si, P and S were on average 6 to 7% larger than all-electron PySCF's, by up to 0.6 eV, and some metals' were off by as large a share or more. A small shift whose initial- and final-state parts nearly cancel can be off by a larger one. A member with unlike atoms of an element gives the sort that its note names. Unless the quantity names an element, that atom can be of another element from one member to the next, as the one that binds comes first. Outside metals each face has its own zero, its vacuum level, so a change of binding energy between faces includes that of their potentials, and spectra wouldn't show it as it stands. Members can differ in their site and coverage, and their own records have the known errors."], "members": [{"member": "Cl (monomer)", "note": "1s of surface O bonded to H and Ta, and to Al of the species; its own record has a doubt; its sort is unchecked against measurements", "r²SCAN": 1.68, "HSE06": 1.61, "PBEsol": 1.54}, {"member": "Et (monomer)", "note": "1s of surface O bonded to Ta, and to Al of the species; its sort is unchecked against measurements", "r²SCAN": -0.6, "HSE06": -0.7, "PBEsol": -0.62}, {"member": "Me (monomer)", "note": "1s of surface O bonded to Ta, and to Al of the species; its sort is unchecked against measurements", "r²SCAN": -0.59, "HSE06": -0.69, "PBEsol": -0.63}], "agreement": {"margin": 0.1, "all methods": {"on_each_member's_sign": {"agree": 3, "disagree": 0}, "on_each_pair's_order": {"agree": 2, "disagree": 0, "too_close_to_tell": 1}}, "HSE06 against r²SCAN": {"on_each_member's_sign": {"agree": 3, "disagree": 0}, "on_each_pair's_order": {"agree": 2, "disagree": 0, "too_close_to_tell": 1}, "mean_difference": -0.09, "mean_absolute_difference_as_percent_of_the_mean_size": 9.4, "mean_absolute_difference_in_changes_between_members_as_percent_of_their_mean_size": 1.3}, "PBEsol against r²SCAN": {"on_each_member's_sign": {"agree": 3, "disagree": 0}, "on_each_pair's_order": {"agree": 2, "disagree": 0, "too_close_to_tell": 1}, "mean_difference": -0.0667, "mean_absolute_difference_as_percent_of_the_mean_size": 7.0, "mean_absolute_difference_in_changes_between_members_as_percent_of_their_mean_size": 5.3}}}, {"quantity": "C 1s binding energy from the clean face's vacuum level, in eV", "methods_and_checks": ["Plane-wave PAW DFT in VASP 6.6.1, as the difference of total energies with and without a core hole, corrected on a surface for the hole's periodic images. Each functional takes the same structure, which r²SCAN+rVV10 in our DFT code relaxed, mostly from a learned potential's proposal. Each element's binding energies are tied to one measured line, so the functionals' agreement on their size shows little, and it's their changes between members that test them. The runs have a frozen core, and on our test molecules r²SCAN's 2p shifts of Al, Si, P and S were on average 6 to 7% larger than all-electron PySCF's, by up to 0.6 eV, and some metals' were off by as large a share or more. A small shift whose initial- and final-state parts nearly cancel can be off by a larger one. A member with unlike atoms of an element gives the sort that its note names. Unless the quantity names an element, that atom can be of another element from one member to the next, as the one that binds comes first. Outside metals each face has its own zero, its vacuum level, so a change of binding energy between faces includes that of their potentials, and spectra wouldn't show it as it stands. Members can differ in their site and coverage, and their own records have the known errors."], "members": [{"member": "Et (monomer)", "note": "1s of C in C4H10Al, bonded to 2 H, C and Al; its sort is unchecked against measurements", "r²SCAN": 287.46, "HSE06": 287.52, "PBEsol": 287.58}, {"member": "Me (monomer)", "note": "1s of C in C2H6Al, bonded to 3 H and Al; its sort is unchecked against measurements", "r²SCAN": 287.4, "HSE06": 287.45, "PBEsol": 287.49}], "agreement": {"margin": 0.1, "all methods": {"on_each_member's_sign": {"agree": 2, "disagree": 0}, "on_each_pair's_order": {"agree": 0, "disagree": 0, "too_close_to_tell": 1}}, "HSE06 against r²SCAN": {"on_each_member's_sign": {"agree": 2, "disagree": 0}, "on_each_pair's_order": {"agree": 0, "disagree": 0, "too_close_to_tell": 1}, "mean_difference": 0.055, "mean_absolute_difference_as_percent_of_the_mean_size": 0.0, "mean_absolute_difference_in_changes_between_members_as_percent_of_their_mean_size": null}, "PBEsol against r²SCAN": {"on_each_member's_sign": {"agree": 2, "disagree": 0}, "on_each_pair's_order": {"agree": 0, "disagree": 0, "too_close_to_tell": 1}, "mean_difference": 0.105, "mean_absolute_difference_as_percent_of_the_mean_size": 0.0, "mean_absolute_difference_in_changes_between_members_as_percent_of_their_mean_size": null}}}]}